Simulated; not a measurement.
{"formula": "RbAuO2", "space_group": "Cmcm", "property": "effective masses", "method": {"name": "r²SCAN without spin–orbit coupling or phonons, as the bare bands' conductivity masses, averaged over each edge's carriers at 300 K", "program": "The DFT code and BoltzTraP2 26.3.1", "known_error": "We have no test on the edges of a gap that may lie between d levels, whose masses depend strongly on the functional."}, "notes": ["A carrier's mass is the harmonic mean over directions.", "The distance to the next band is the least at one k-point, among the states within 0.1 eV of the edge.", "Spin–orbit coupling on its heavy atoms can change the masses markedly.", "Coordinates of k are in the reciprocal axes of the conventional cell.", "The remaining notes are on the crystal's structure and ground state.", "In our tests on compounds of Rh, Ir, Pd, Pt or Au with oxygen or a halogen, the gap in r²SCAN was typically 30 to 50% narrower than HSE06's, which may itself be too wide."], "caution": "Some of these results are doubtful; see the notes after them.", "values": {"electron_mass_mₑ": 1.4, "electron_masses_by_direction_mₑ": {"along c": 0.64, "along b": 2.8, "along a": 4.2}, "electron_density_of_states_mass_mₑ": 2.9, "effective_density_of_conduction_states_at_300_K_per_cm3": 1.2e+20, "conduction_bottom_at": "near k = (0.03, 1, 0.46)", "distance_to_the_next_conduction_band_eV": 0.0, "hole_mass_mₑ": 2.5, "hole_masses_by_direction_mₑ": {"along c": 0.94, "along b": 14, "along a": 22}, "hole_density_of_states_mass_mₑ": 7.7, "effective_density_of_valence_states_at_300_K_per_cm3": 5.4e+20, "valence_top_at": "near k = (0.38, 0, 0)", "distance_to_the_next_valence_band_eV": 0.01}, "structure": {"cell": {"a": 4.674, "b": 12.279, "c": 6.034}, "sites": [["Rb", "4c", 0, 0.2, 0.25], ["Au", "4c", 0, 0.4975, 0.25], ["O", "8f", 0, 0.3921, -0.0048]], "relaxed_in": "r²SCAN", "starting_structure": "a measured one from the Crystallography Open Database"}, "ground_state": {"method": "r²SCAN", "program": "dft", "energy_above_hull_meV_per_atom": 0, "magnetic_order": "none"}, "notes_on_the_results": {"notes": ["The gap of these bands, 1.95 eV, is well under HSE06's with spin–orbit coupling, 3.33, so their edges may be other states than the real ones, or have other shapes."]}, "run_times": {"this_property": ["r²SCAN single point with band energies, 2 runs (8 atoms, 48 k-points): 7 s (bands at 2 k-points) and 12 s (bands at 70 k-points) on 4 vCPUs (AMD EPYC).", "r²SCAN single point with band energies, 5 runs (8 atoms, 48 k-points): from 7 s (bands at 283 k-points) to 11 s (bands at 320 k-points) on 16 vCPUs, summing to 42 s.", "BoltzTraP2, band interpolation and Boltzmann transport (8 atoms, 4 bands, 813 irreducible k-points): 37 s on 4 vCPUs (AMD EPYC).", "Together these used 15 vCPU-minutes."]}}